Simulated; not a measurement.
{"formula": "Ba2Bi3", "space_group": "Immm", "property": "barrier to an atom's migration", "of": {"atom": "Bi", "mechanism": "vacancy", "path": "the easiest"}, "method": {"name": "r²SCAN+rVV10 in a supercell, on paths from nudged elastic bands in the learned potential PET-MAD", "program": "The DFT code, with UPET 0.3.1 and ASE 3.30 for the paths", "known_error": "For vacancies in eight pure metals in our tests, plain r²SCAN missed measured barriers by 0.12 eV on average."}, "notes": ["The barrier is the least energy, above the lowest form of one isolated vacancy, at which the hops that were found join into an endless path. The energy to make the vacancy, its binding to other defects, and zero-point motion are left out.", "The supercell has 60 atoms and repeats every 12.9 Å, with the crystal's lattice held. The vacancy is neutral, since the crystal is a metal.", "The potential's own figures come from structures that the learned potential PET-MAD relaxed and DFT didn't. The potential was trained on r²SCAN.", "An element's sites are numbered in the order in which the structure lists them.", "The search follows a limited number of forms and hops, and can miss a lower path.", "Fixed settings of the search for hops, unless a run says otherwise: BFGS relaxes the defect's forms to 0.015 eV/Å or for 150 steps, whichever comes first. Each hop is first relaxed halfway along, in up to 5 of the roomiest ways past the atoms in between. Only hops that may bear on a barrier, and a few more, get a band, by one of those ways. Another way gets one only if its middle lies below that band's top, so a lower way can be missed. A band starts with 5 to 9 images between its ends, and has springs of 1 eV/Å² and the improved tangent. FIRE moves it to 0.3 eV/Å or for 25 steps, and then, with its top image climbing and looser limits for the others, to 0.04 eV/Å or for 80 steps. A band that passes a resting place is split there. A top image that hasn't settled is then moved on its own, by BFGS. A hop is given up if its ends relax to other places, if over 0.12 eV/Å is left on its top image, or if an atom jumps over 2.2 Å between images. In a larger cell BFGS relaxes each form and saddle to 0.01 eV/Å or for 110 steps, with a saddle kept from moving along its unstable mode, or along its band if none is found. It counts as lost there if its fastest atom's distance to one of its 4 nearest neighbours changes by over 0.3 Å. Any band still running 120 minutes into the search is stopped, and so is any relaxation at 180 minutes.", "Fixed settings of the denser bands in PET-MAD: up to 12 hops that still have no saddle, and may decide the easiest path or the barrier that was asked for, get such bands from two starts, and keep the lower. Those have 7 to 35 images between their ends, whatever number the run has set, and springs of 5 eV/Å². FIRE moves them whole for up to 250 steps, and only then do their top images climb, by BFGS. They are given up 220 minutes into the search, and in this potential the search's other two limits on time are 180 minutes longer than usual.", "Fixed settings of DFT's correction of a hop: it takes up to 10 quasi-Newton steps, which start from the potential's force constants and move no atom over 0.2 Å. They end once the next is predicted to change the energy by under 0.02 eV, or 0.06 after the last that is allowed, and that change is added. A saddle whose first forces reach 0.15 eV/Å (rms) is also tested by a step off it, if any step is left.", "The values leave out spin–orbit coupling."], "caution": "Some of these results are doubtful; see the notes after them.", "values": {"barrier_eV": 0.37, "path_crosses_the_crystal": "along a", "hops_calculated_in_DFT": [{"between": "Bi1 and Bi2", "length_Å": 3.35, "direction": "in the ab plane", "saddle_above_the_lowest_form_eV": 0.37}], "neighbours_of_the_moving_atom": {"at_the_limiting_saddle": "3 Bi at 3.31 to 3.59 Å and 4 Ba at 3.53 to 3.71 Å", "nearest_other_atom_there": "Ba at 4.51 Å", "nearest_Bi_there_had_they_not_moved": "3.57 to 3.98 Å", "nearest_Bi_when_it_is_on_its_lattice_site": "3 at 3.23 to 3.35 Å"}, "by_the_learned_potential_alone": {"barrier_without_size_correction_eV": 0.34, "energies_along_the_limiting_hop_without_size_correction_eV": [0.0, 0.17, 0.31, 0.34, 0.33, 0.27, 0.19], "limiting_hop_bows_by_Å": 0.1}}, "structure": {"cell": {"a": 4.79, "b": 7.908, "c": 10.165}, "sites": [["Ba", "4i", 0, 0, 0.2766], ["Bi", "2b", 0, 0.5, 0.5], ["Bi", "4g", 0, 0.2955, 0]], "relaxed_in": "r²SCAN+rVV10", "starting_structure": "a measured one from the Crystallography Open Database"}, "ground_state": {"method": "r²SCAN+rVV10", "program": "dft", "energy_above_hull_meV_per_atom": 0, "magnetic_order": "none"}, "notes_on_the_results": {"notes": ["As the potential relaxes it in this supercell, without DFT, the vacancy is lowest at Bi1. It is 0.19 eV higher at Bi2.", "For the vacancy, DFT's energy is that of a structure which the potential relaxed and DFT didn't, since DFT's forces on it were already small. Only hops between Bi's own sites were tried, though in an alloy a path through another element's may be lower.", "The barrier isn't corrected for the strain between the defect and its periodic copies, which is often worth 0.1 eV. The potential's correction, from a cell of 240 atoms (21.4 Å), wasn't applied, since not every form and saddle could be followed into that cell.", "On the potential's vacancy and saddle, r²SCAN+rVV10 found forces of 0.04 eV/Å (rms). Relaxing the saddle in r²SCAN+rVV10 moved atoms by up to 0.15 Å. That took 1 step for the saddle.", "Of 8 candidate hops, the potential has a finished band for 7. With no correction for the cell's size, it has the limiting hop's top at 0.34 eV. The lowest hops that this calculation left to the potential are one from Bi2 to Bi2, of 3.23 Å along b, with its top at 0.78 eV; one from Bi2 to Bi2, of 4.79 Å along a, at 0.93 eV; one from Bi1 to Bi2, of 5.33 Å in the bc plane, at 2.19 eV. Those with no finished band include one from Bi2 to Bi2, of 5.78 Å in the ab plane, whose roughly relaxed middle lies at 3.96 eV.", "By the potential alone, on structures that it relaxed and with its size corrections, joining hops into one network in the ab plane takes 0.44 eV more than its own easiest path. That path's saddle has no such correction, and can be 0.2 eV off, or more if it was lost in the larger cell by sliding towards a lower way. The network's highest saddle has no such correction, and can be 0.2 eV off, or more if it was lost in the larger cell by sliding towards a lower way.", "Joining hops into one network in all three directions takes 1.91 eV, by a calculation that rests partly on structures which only the potential relaxed.", "In the supercell the potential has 0.34 eV for the saddle that limits its own easiest path, and on the same structures, with no atom moved, a second potential, PET-OMat, has 0.33 eV.", "The remaining notes are on the crystal's structure and ground state.", "Learned potentials relaxed some other structures of this formula and put them higher, and DFT didn't calculate them, so one may still be lower."]}, "run_times": {"this_property": ["The learned potential PET-MAD, relaxations and nudged elastic bands for a vacancy's hops, then single points of the smaller cell in PET-OMat (59 atoms, at least 7 paths, minima and saddles relaxed again with 239 atoms): 11 min on 16 vCPUs (AMD EPYC).", "The learned potential PET-MAD, finite-difference Hessian to precondition DFT's steps, 2 runs (59 atoms): 45 to 47 s each on 4 vCPUs (AMD EPYC).", "r²SCAN+rVV10 single point, 3 runs (59 atoms, 36 k-points): 54 s to 1.9 min each on 16 vCPUs (AMD EPYC), summing to 4.6 min.", "Together these used 4.3 vCPU-hours."]}}